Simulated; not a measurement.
{"formula": "Li2O2", "space_group": "P6_3/mmc", "property": "lattice thermal conductivity", "of": {"temperature_K": 300}, "method": {"name": "the phonons' Boltzmann equation with three-phonon, four-phonon and isotope scattering, and wave-like tunnelling between branches, on forces from r²SCAN", "program": "The DFT code, phono3py 4.13 and FourPhonon 1.3, with our own scripts for the force constants", "known_error": "In our test of r²SCAN near 300 K on 44 crystals that are bonded in three dimensions, it lay typically 13% above single crystals' measured values and 50% above polycrystals', and one in ten was off by a factor of 2."}, "notes": ["The conductivity is a mean over directions, for the perfect lattice as it is at 0 K, whether or not that survives to this temperature.", "The force constants were fitted to the forces in 78 randomly displaced supercells, with Born charges found by perturbation theory with r²SCAN.", "The strongest bonds set the cubic forces' share, which says little of a loosely held atom.", "The carriers' medians are weighted by the heat that each mode carries, and that of the free path needn't be the product of the other two. These medians follow whichever modes still carry the heat, so more scattering can raise them.", "Branches are counted from the lowest at each wavevector.", "The phonons' mesh has 1,125 wavevectors, and a listed mode's share of the heat is that of all its equivalent wavevectors together. The modes nearest Γ also stand for the longer waves that the mesh misses, so their shares, and those of the lowest frequencies, depend on the mesh. The four-phonon rates are sampled at random, so the lifetime and share of a mode that is scattered mostly that way can be far off.", "Tunnelling between branches is in the conductivity, and is left out of the shares of the heat and of the medians. Tunnelling isn't calculated again for any figure in grains, with one isotope or without four-phonon scattering.", "The grains' walls are taken to scatter every phonon.", "Wavevectors q are in the reciprocal axes of the conventional cell.", "The remaining notes are on the crystal's structure and ground state.", "The gap in r²SCAN is typically 20 to 30% too narrow, by our tests."], "structure": {"cell": {"a": 3.112, "c": 7.595}, "sites": [["Li", "2a", 0, 0, 0], ["Li", "2c", "1/3", "2/3", 0.25], ["O", "4f", "1/3", "2/3", 0.6494]], "relaxed_in": "r²SCAN", "starting_structure": "a calculated one from the Materials Project"}, "values": {"conductivity_W_per_m_K": 6.8, "conductivity_by_axis_W_per_m_K": {"a": 7.3, "b": 7.3, "c": 5.7}, "isotopically_pure_conductivity_W_per_m_K": 6.8, "conductivity_in_100_nm_grains_W_per_m_K": 6.1, "lattice_thermal_diffusivity_mm2_per_s": 1.8, "isochoric_heat_capacity_MJ_per_m3_K": 3.81, "heat_carriers": {"median_free_path_nm": 6.4, "median_speed_km_per_s": 4.4, "median_lifetime_ps": 1.3, "percent_of_heat_capacity_that_carries_half_the_heat": 3.2}, "frequency_below_which_heat_is_carried_cm-1": {"50%": 185, "90%": 337}, "percent_of_heat_by_frequency_cm-1": {"0 to 50": 3, "50 to 100": 19, "100 to 150": 13, "150 to 200": 22, "200 to 250": 19, "250 to 300": 8, "300 to 350": 7, "350 to 400": 5, "over 400": 4}, "percent_of_heat_by_branch": {"1": 12, "2": 17, "3": 20, "4": 14, "5": 11, "6": 5, "7 to 24": 21}, "modes_that_carry_the_most_heat": [{"branch": 2, "at": "q = (1/15, 0, 1/5)", "equivalent_wavevectors": 12, "frequency_cm-1": 72, "speed_km_per_s": 5.9, "lifetime_ps": 6.3, "percent_of_heat": 3.8}, {"branch": 3, "at": "q = (1/15, 0, 0)", "equivalent_wavevectors": 6, "frequency_cm-1": 71, "speed_km_per_s": 8.6, "lifetime_ps": 4.8, "percent_of_heat": 3.3}, {"branch": 4, "at": "q = (2/15, 1/15, 1/5)", "equivalent_wavevectors": 24, "frequency_cm-1": 187, "speed_km_per_s": 7.1, "lifetime_ps": 1.9, "percent_of_heat": 2.3}, {"branch": 3, "at": "q = (1/15, 0, 1/5)", "equivalent_wavevectors": 12, "frequency_cm-1": 92, "speed_km_per_s": 7.4, "lifetime_ps": 2.4, "percent_of_heat": 2.3}, {"branch": 3, "at": "q = (0, 0, 1/5)", "equivalent_wavevectors": 2, "frequency_cm-1": 78, "speed_km_per_s": 8.7, "lifetime_ps": 7.3, "percent_of_heat": 2.1}, {"branch": 5, "at": "q = (1/15, 0, 2/5)", "equivalent_wavevectors": 12, "frequency_cm-1": 155, "speed_km_per_s": 7.3, "lifetime_ps": 3.0, "percent_of_heat": 2.1}, {"branch": 2, "at": "q = (1/15, 0, 0)", "equivalent_wavevectors": 6, "frequency_cm-1": 41, "speed_km_per_s": 4.9, "lifetime_ps": 8.2, "percent_of_heat": 1.9}, {"branch": 4, "at": "q = (2/15, 1/15, 0)", "equivalent_wavevectors": 12, "frequency_cm-1": 185, "speed_km_per_s": 7.0, "lifetime_ps": 2.5, "percent_of_heat": 1.4}], "heat_capacity_weighted_anharmonic_linewidth_percent_of_frequency": 4.0, "cubic_forces_at_classical_thermal_displacements_percent_of_harmonic": 27, "four_phonon_percent_of_heat_carrying_phonons_scattering": 18, "tunnelling_percent_of_conductivity": 8}, "ground_state": {"method": "r²SCAN", "program": "dft", "energy_above_hull_meV_per_atom": 0, "magnetic_order": "none"}, "notes_on_the_results": {"notes": ["The conductivity would be 27% higher without four-phonon scattering, and 1% lower in the relaxation-time approximation.", "Our own correction for the longest sound waves, which phono3py's mesh samples poorly, gives 7% of the conductivity.", "A separate calculation of its harmonic spectrum, by frozen waves, found no imaginary mode at its own wavevectors."]}, "run_times": {"this_property": ["Drawing of randomly displaced supercells: 1 s on 4 vCPUs (Intel Xeon).", "r²SCAN single point, 80 runs: from 3 s (24 atoms, 18 k-points) to 11 s (40 atoms, 16 k-points) on 4 vCPUs (AMD EPYC), summing to 8.8 min.", "r²SCAN single point, 2 runs (40 atoms, 36 k-points): 5 to 8 s each on 16 vCPUs (AMD EPYC).", "r²SCAN DFPT permittivity and Born charges with their ground state (8 atoms, 324 k-points, 400-point k-mesh for the field's response in a reduced basis): 41 s on 4 vCPUs (AMD EPYC).", "phono3py and FourPhonon, phonon Boltzmann transport with three-phonon scattering and randomly sampled four-phonon processes, after a fit of force constants to given forces (8 atoms, 1,125 three-phonon q-points): 1.8 min on 16 vCPUs (AMD EPYC).", "Together these used 70 vCPU-minutes."]}}